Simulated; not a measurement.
{"formula": "Ti3Se4", "space_group": "C2/m", "property": "surface energy and work function", "of": {"face": "(2 0 -1)", "termination": "Se, with Se at 0.41 Å and Ti at 0.50 Å beneath it as cut"}, "method": {"name": "r²SCAN on a slab", "program": "dft", "known_error": "In our r²SCAN tests on four faces of Fe and Ni, work functions were 0.25 to 1.0 eV too low, and Fe's mean surface energy matched measurement; other magnets' are untested."}, "notes": ["Those differ slightly, which adds to the error of any difference between the runs, and can by itself fail a check.", "The slab was started in the crystal's magnetic order, and no other was tried at the face.", "The surface stress is rough: in our test on one face of a metal, it went from 0.8 to 1.9 N/m with the mesh and the thickness.", "The moments are sizes, for each element's outermost atoms, however deep those lie. Each is within a sphere whose radius is about 0.4 of its atom's shortest bond, so a change in that bond at the face changes the value by that alone.", "The cut breaks 8.0 Ti–Se (2.79 Å) bonds per nm², for the two new faces together.", "The slab is bare and stoichiometric. A learned potential (PET-OMat) chose its cut and starting positions, from which r²SCAN relaxed it. A reconstruction may have been missed, and no other thickness was tried.", "The remaining notes are on the crystal's structure and ground state.", "A real form can lie above another if it is made at high pressure or temperature. DFT can also misrank two forms, as r²SCAN puts rutile above anatase, and hcp Co above bcc.", "Without a U, r²SCAN can turn an insulating sulfide or selenide with moments into a metal, as r²SCAN did GaV₄S₈ in our tests, though most such metals had no gap in HSE06 either.", "r²SCAN can give a metal moments that are too large, or that the real one lacks, and can choose the wrong order."], "caution": "Some of these results are doubtful; see the notes after them.", "structure": {"cell": {"a": 13.638, "b": 3.614, "c": 6.459, "beta": 117.57}, "sites": [["Ti", "2a", 0, 0, 0], ["Ti", "4i", 0.2523, 0, 0.2944], ["Se", "4i", 0.1133, 0, 0.4523], ["Se", "4i", 0.3656, 0, 0.0292]], "relaxed_in": "r²SCAN", "starting_structure": "a calculated one from the Materials Project", "slab": {"atoms": 14, "thickness_A": 11.3, "surface_cell": {"a": 3.61, "b": 7.12, "gamma": 104.7}}}, "values": {"surface_energy_J_per_m2": 0.28, "work_function_eV": 4.39, "tensile_surface_stress_averaged_over_directions_N_per_m": 0.8, "outer_atoms_move_out_from_slab_middle_A": {"Se": 0.02}, "moment_within_spheres_of_topmost_atoms_μB": {"Ti": 0.58}, "their_moment_within_spheres_in_the_crystal_μB": {"Ti": 0.75}}, "ground_state": {"method": "r²SCAN", "program": "dft", "energy_above_hull_meV_per_atom": 10, "magnetic_order": "antiferromagnetic", "kind_of_order_is_decided_in_this_method": false}, "notes_on_the_results": {"notes": ["The atoms of so soft a crystal can stay where the learned potential left them, with forces under the limit, so the outer atoms' moves are unsure.", "The remaining notes are on the crystal's structure and ground state.", "The crystal lies 10 meV per atom above another structure of this formula, one from the Materials Project in space group P6_3/m.", "The magnetic order is undecided, since the lowest states are too close to rank with confidence."]}, "run_times": {"this_property": ["The learned potential PET-OMat, first guess at the structure, which DFT may not use (14 atoms): 7 s on 4 vCPUs (Intel Xeon).", "The learned potential PET-OMat, screening and relaxations of candidate slabs, 3 runs (at most 96 atoms): from 61 s (1 face) to 2.9 min (15 faces) on 16 vCPUs (AMD EPYC), summing to 5.1 min.", "r²SCAN relaxation in a fixed cell, 3 runs (spin-polarised, cell with vacuum): from 72 s (14 atoms, 60 k-points, 5 steps) to 3.9 min (56 atoms, 24 k-points, 6 steps) on 16 vCPUs (AMD EPYC), summing to 6.8 min.", "r²SCAN single point, 7 runs (spin-polarised): from 75 s (14 atoms, 760 k-points) to 8.0 min (56 atoms, 40 k-points, cell with vacuum) on 16 vCPUs (AMD EPYC), summing to 19 min.", "r²SCAN relaxation in a fixed cell (56 atoms, 24 k-points, spin-polarised, cell with vacuum, 9 steps): 3.4 h on 16 vCPUs (AMD EPYC).", "Together these used 62 vCPU-hours.", "These runs were for 4 cuts of its faces together."]}}